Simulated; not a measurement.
{"formula": "LiPb2YSe4", "space_group": "P2/m", "property": "effective masses", "method": {"name": "r²SCAN+rVV10 without spin–orbit coupling or phonons, as the bare bands' conductivity masses, averaged over each edge's carriers at 300 K", "program": "The DFT code and BoltzTraP2 26.3.1", "known_error": "Without spin–orbit coupling, masses in compounds of Tl, Pb, Bi, Po or At can be far off, and in our tests on two lead chalcogenides were about four times the measured ones or more."}, "notes": ["A carrier's mass is the harmonic mean over directions.", "The distance to the next band is the least at one k-point, among the states within 0.1 eV of the edge.", "Spin–orbit coupling on its heavy atoms can change the masses markedly.", "Coordinates of k are in the reciprocal axes of the conventional cell.", "The remaining notes are on the crystal's structure and ground state.", "Without spin–orbit coupling, the gap in r²SCAN+rVV10 of a compound of Pb, Bi or Po can be far wider than the real one, as it is in PbTe and Bi₂Te₃.", "With spin–orbit coupling a gap in r²SCAN+rVV10 is usually too narrow, so it needn't be nearer the real one than the gap without."], "structure": {"cell": {"a": 7.148, "b": 4.18, "c": 7.343, "beta": 108.61}, "sites": [["Li", "1a", 0, 0, 0], ["Pb", "1f", 0, 0.5, 0.5], ["Pb", "1g", 0.5, 0, 0.5], ["Y", "1e", 0.5, 0.5, 0], ["Se", "2m", 0.2557, 0, 0.7744], ["Se", "2n", 0.2445, 0.5, 0.2273]], "relaxed_in": "r²SCAN+rVV10", "starting_structure": "a calculated one from the Alexandria database"}, "values": {"electron_mass_mₑ": 0.5, "electron_masses_by_direction_mₑ": {"along b": 0.21, "at 11° from the normal to the ab plane": 1.1, "at 11° from a": 4.9}, "electron_density_of_states_mass_mₑ": 0.92, "effective_density_of_conduction_states_at_300_K_per_cm3": 2.2e+19, "conduction_bottom_at": "zone-boundary point k = (0.5, 0, 0)", "distance_to_the_next_conduction_band_eV": 0.19, "hole_mass_mₑ": 0.32, "hole_masses_by_direction_mₑ": {"at 3° from c": 0.26, "at 3° from the normal to the bc plane": 0.31, "along b": 0.43}, "hole_density_of_states_mass_mₑ": 0.3, "effective_density_of_valence_states_at_300_K_per_cm3": 4.1e+18, "valence_top_at": "zone-boundary point k = (0, 0, 0.5)", "distance_to_the_next_valence_band_eV": 0.96}, "ground_state": {"method": "r²SCAN+rVV10", "program": "dft", "energy_above_hull_meV_per_atom": 53, "magnetic_order": "none"}, "run_times": {"this_property": ["r²SCAN+rVV10 single point with band energies, 5 runs (8 atoms, 50 k-points): from 8 s (bands at 258 k-points) to 23 s (bands at 320 k-points) on 16 vCPUs, summing to 70 s.", "BoltzTraP2, band interpolation and Boltzmann transport (8 atoms, 3 bands, 576 irreducible k-points): 7 s on 4 vCPUs (Intel Xeon).", "Together these used 19 vCPU-minutes."]}}